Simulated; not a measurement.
{"formula": "Ti3AlC4", "space_group": "Pm-3m", "property": "relaxed structure and formation energy", "method": {"name": "r²SCAN", "program": "our DFT code", "known_error": "On alloys and other crystals with few anions or none in our tests, it missed measured formation enthalpies by 0.05 eV per atom and volumes by 1.5% on average. Its competing phases and elements may have used one too. Put on one zero, their energies agreed within 0.13 meV per atom in nine of ten, but about one magnetic run in fifty ended in another state."}, "notes": ["A learned potential took the relaxation's first steps, and DFT finished it. No distortion of lower symmetry was looked for, except any that an order of spins or orbitals brings, so the crystal may be unstable against one.", "The hull is built from a list of measured and predicted phases of these elements, in the same method. Most of those were relaxed by a learned potential and then loosely by DFT, which in a few left the potential's cell as it was.", "In our tests the cohesive energies of 22 transition metals missed by 0.4 eV per atom on average, and a compound carries its elements' errors in proportion.", "The states at the Fermi level are averaged over about 0.1 eV.", "A label such as C1 counts that element's sites, in the structure's order.", "The formation energy is relative to ω-Ti (lower in r²SCAN than its usual form), fcc Al and graphite.", "Our list of phases has no other structure of this formula, so none was compared."], "values": {"formation_energy_eV_per_atom": -0.55, "energy_above_hull_meV_per_atom": 233, "cohesive_energy_eV_per_atom": 6.56, "band_gap_eV": 0.0, "states_at_fermi_level_per_eV_per_atom": 0.35, "unenhanced_sommerfeld_coefficient_mJ_per_K2_per_mol_of_atoms": 0.83, "density_g_per_cm3": 4.52, "volume_Å3_per_atom": 10.04, "magnetic_order": "none", "dimensions_of_bonding": 3, "is_polar": false, "nearest_neighbours_Å": {"Al–C": 2.16, "Ti–C": 2.16}, "neighbours": {"Ti": "6 C at 2.16 Å, 8 Ti at 3.05 Å and 4 Al at 3.05 Å [TiC₆ octahedron]", "Al": "6 C at 2.16 Å and 12 Ti at 3.05 Å [AlC₆ octahedron]", "C1": "6 Ti at 2.16 Å", "C2": "4 Ti at 2.16 Å and 2 Al at 2.16 Å"}, "lowest_mixture_of_other_formulas": [{"formula": "TiC", "space_group": "Fm-3m", "share_of_atoms": 0.75, "formation_energy_eV_per_atom": -0.98, "structure_is_from": "the Materials Project"}, {"formula": "Al4C3", "space_group": "R-3m", "share_of_atoms": 0.219, "formation_energy_eV_per_atom": -0.22, "structure_is_from": "the Materials Project"}, {"formula": "C", "share_of_atoms": 0.031}], "energy_above_that_mixture_meV_per_atom": 233}, "structure": {"cell": {"a": 4.314}, "sites": [["Ti", "3c", 0, 0.5, 0.5], ["Al", "1a", 0, 0, 0], ["C", "1b", 0.5, 0.5, 0.5], ["C", "3d", 0.5, 0, 0]], "relaxed_in": "r²SCAN", "before_relaxation": {"source": "an ordered model of a disordered alloy, made by putting other elements into a structure from the Materials Project or the Crystallography Open Database and relaxing it with the learned potential PET-OMat", "space_group": "Pm-3m", "cell": {"a": 4.325}, "sites": [["Ti", "3c", 0, 0.5, 0.5], ["Al", "1a", 0, 0, 0], ["C", "1b", 0.5, 0.5, 0.5], ["C", "3d", 0.5, 0, 0]]}}, "repeats": [{"of": "relaxation and ground state", "report": ["VASP relaxed Ti₃AlC₄ again in r²SCAN, from our DFT code's structure but with its own starting spins, with VASP's own PAW files and energies of the elements. Our DFT code's values are in brackets.", "It has space group Pm-3m, with a = 4.314 Å (4.314 Å). The forces and stress were already within the tolerances, so nothing moved.", "Formation energy: −0.551 eV per atom (−0.550).", "Volume: 10.04 Å³ per atom (10.04).", "Gap: 0.00 eV (0.00)."], "run_times": {"this_calculation": ["The learned potential PET-OMat, finite-difference Hessian to precondition DFT's relaxation, 2 runs (8 atoms): 9 s each on 4 vCPUs (Intel Xeon)."]}}], "notes_on_the_results": {"notes": ["No lower state came from starting with parallel spins. The first, coarse run had moments, which died in the relaxation."]}, "run_times": {"relaxation_and_ground_state": ["The learned potential PET-MAD, first guess at the structure, which DFT may not use (8 atoms): 9 s on 4 vCPUs (AMD EPYC).", "Our DFT code, r²SCAN single point, 5 runs (8 atoms): from 4 s (500 k-points, light settings) to 5 s (1,024 k-points) on 4 vCPUs (AMD EPYC), summing to 23 s.", "Our DFT code, r²SCAN relaxation, 2 runs (8 atoms, 500 k-points, spin-polarised, 4 steps): 8 to 9 s each on 4 vCPUs (AMD EPYC).", "Our DFT code, r²SCAN single point with band energies (8 atoms, 9×9×9 k-mesh, bands at 118 k-points): 6 s on 4 vCPUs (AMD EPYC).", "Together these used 3.7 vCPU-minutes."]}}